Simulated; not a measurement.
{"formula": "C6H10N2S2", "space_group": "C2/c", "property": "relaxed structure and formation energy", "method": {"name": "r²SCAN+rVV10", "program": "dft", "known_error": "On molecular and organic crystals with hydrogen in our tests, none with a Hubbard U, it put 14 formation energies 0.1 eV per atom below their measured enthalpies, and made volumes 5% too small, on average. Its competing phases and elements may have used any of our builds. Put on one zero, their energies agreed within 0.13 meV per atom in nine of ten, but about one magnetic run in fifty ended in another state."}, "notes": ["The hull is built from a list of measured and predicted phases of these elements, in the same method. Most of those were relaxed by a learned potential and then loosely by DFT, which in a few left the potential's cell as it was.", "The formation energy leaves out zero-point energy, which matters with so much hydrogen.", "The cohesive energy is relative to free atoms, and not to free molecules.", "An organic compound can lie far above the hull and still keep, since its bonds change only over high barriers.", "The groups are judged by their atoms' distances, and leave out bonds to metals.", "A label such as C1 counts that element's sites, in the structure's order.", "The formation energy is relative to graphite, H₂ molecules, N₂ molecules and orthorhombic S₈.", "Our list of phases has no other structure of this formula, so none was compared."], "caution": "Some of these results are doubtful; see the notes after them.", "structure": {"cell": {"a": 10.379, "b": 7.323, "c": 10.208, "beta": 96.51}, "sites": [["C", "8f", 0.0451, 0.1325, 0.1964], ["C", "8f", 0.072, 0.1902, 0.747], ["C", "8f", 0.2061, 0.0431, 0.5914], ["H", "8f", 0.0988, 0.3075, 0.6901], ["H", "8f", 0.1245, 0.1972, 0.8461], ["H", "8f", 0.1674, 0.1241, 0.5058], ["H", "8f", 0.2103, 0.3869, 0.3565], ["H", "8f", 0.2648, 0.4096, 0.9409], ["N", "8f", 0.1071, 0.0237, 0.6799], ["S", "8f", 0.0593, 0.3207, 0.1061]], "relaxed_in": "r²SCAN+rVV10", "before_relaxation": {"source": "a measured one from the Crystallography Open Database", "space_group": "C2/c", "cell": {"a": 10.64, "b": 7.294, "c": 10.653, "beta": 95.26}, "sites": [["C", "8f", 0.0442, 0.1314, 0.1977], ["C", "8f", 0.0694, 0.1922, 0.746], ["C", "8f", 0.2013, 0.0405, 0.5912], ["H", "8f", 0.097, 0.264, 0.693], ["H", "8f", 0.116, 0.19, 0.836], ["H", "8f", 0.159, 0.092, 0.513], ["H", "8f", 0.237, 0.374, 0.366], ["H", "8f", 0.243, 0.436, 0.906], ["N", "8f", 0.1041, 0.0247, 0.6807], ["S", "8f", 0.0591, 0.3196, 0.1114]]}}, "values": {"formation_energy_eV_per_atom": -0.063, "energy_above_hull_meV_per_atom": 181, "cohesive_energy_eV_per_atom": 4.33, "band_gap_eV": 1.9, "gap_is_direct": false, "least_direct_gap_eV": 2.01, "density_g_per_cm3": 1.5, "volume_Å3_per_atom": 9.64, "magnetic_order": "none", "covalent_groups_of_non_metals_per_formula_unit": {"C6H10N2S2": 1}, "dimensions_of_bonding": 0, "is_polar": false, "nearest_neighbours_Å": {"C–H": 1.09, "C–N": 1.33, "C–S": 1.67}, "neighbours": {"C1": "1 N at 1.33 Å, 1 C at 1.52 Å and 1 S at 1.67 Å", "C2": "2 H at 1.09 Å (109° apart), 1 N at 1.46 Å and 1 C at 1.50 Å (N–C–C 109°)", "C3": "3 H at 1.09 Å and 1 N at 1.45 Å", "H1, H2, H3, H4 and H5": "1 C at 1.09 Å", "N": "3 C (1 at 1.33, 1 at 1.45 and 1 at 1.46 Å)", "S": "1 C at 1.67 Å"}, "lowest_mixture_of_other_formulas": [{"formula": "(NH4)2S", "space_group": "Fm-3m", "share_of_atoms": 0.412, "formation_energy_eV_per_atom": -0.377, "structure_is_from": "OQMD"}, {"formula": "C", "share_of_atoms": 0.275}, {"formula": "(NH4)2S5", "space_group": "P2_1/c", "share_of_atoms": 0.188, "formation_energy_eV_per_atom": -0.3, "structure_is_from": "the Materials Project"}, {"formula": "CH4", "space_group": "I-43m", "share_of_atoms": 0.125, "formation_energy_eV_per_atom": -0.258, "structure_is_from": "the Materials Project"}], "energy_above_that_mixture_meV_per_atom": 181}, "measured": ["The calculation began from the structure of COD 2001236 (Acta Crystallographica C, 1993, doi:10.1107/S0108270193005086).", "Measured: volume 10.29 Å³/atom (293 K, diffraction)."], "notes_on_the_results": {"notes": ["DFT reaches this structure both by itself and after a learned potential has taken the relaxation's first steps. No distortion of lower symmetry was looked for, except any that an order of spins or orbitals brings, so the crystal may be unstable against one.", "Its volume ends 6% smaller than in the measured structure from which it began. The calculation leaves out thermal and zero-point expansion.", "The strongest bonds, judged by their lengths, form separate C₆H₁₀N₂S₂ groups, and the shortest contact between those is H–H at 2.27 Å. Between atoms other than H it is S–S at 3.54 Å.", "The relaxed crystal is itself among the listed phases, and the Materials Project or the COD lists a sample in its space group.", "No moments survive from a start with parallel spins.", "The band gap is indirect, from the zone-boundary point k = (0.5, 0.5, 0) to Γ. The least direct gap lies at a point near k = (0, 0.16, 0). Here k is in the reciprocal axes of the conventional cell.", "In our tests on crystals of molecules, so narrow a gap in r²SCAN+rVV10 was typically 25 to 40% narrower than HSE06's, which may itself be too narrow."]}, "run_times": {"relaxation_and_ground_state": ["The learned potential PET-MAD, first guess at the structure, which DFT may not use (40 atoms): 31 s on 4 vCPUs (AMD EPYC).", "r²SCAN+rVV10 single point, 2 runs (40 atoms, 30 k-points, spin-polarised): 7 to 9 s each on 16 vCPUs (AMD EPYC).", "r²SCAN+rVV10 relaxation, 4 runs (40 atoms): from 9 s (100 k-points, 2 steps) to 18 s (30 k-points, 12 steps) on 16 vCPUs (AMD EPYC), summing to 49 s.", "r²SCAN+rVV10 single point with band energies, 3 runs (40 atoms, 30 k-points): from 7 s (bands at 49 k-points) to 9 s (bands at 15 k-points) on 16 vCPUs (AMD EPYC), summing to 24 s.", "Together these used 26 vCPU-minutes."]}}